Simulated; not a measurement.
{"formula": "Mn2CoZnN", "space_group": "P4/mmm", "property": "magnetic moments under pressure", "method": {"name": "r²SCAN, from cells of slightly less and more volume with the shape and atoms relaxed, at 0 K", "program": "dft", "known_error": "In our tests of r²SCAN on three strongly magnetic metals, the net moment's fall with pressure was within 12% of the measured one in two of them, but three times too small in YFe₂, and in 29 crystals whose d ln m/d ln V was 1 or more, another meta-GGA found no magnetic order in half, and typically differed by a factor of two in the rest."}, "notes": ["r²SCAN can give V, Cr or Mn moments that are too large, or that the real metal lacks, and may then make it far too soft. In one test, on ten metals in which a third or more of the atoms were of those elements and had at least 1 μB, three bulk moduli were 24 to 43% below the measured ones, and the rest within 18%.", "The remaining notes are on the crystal's structure and ground state.", "r²SCAN can give a metal moments that are too large, or that the real one lacks, and can choose the wrong order.", "r²SCAN's large moments on Mn made several metals' volumes over 5% too large in our tests."], "caution": "The crystal's structure or ground state is in some doubt; see the notes after the results.", "values": {"log_moment_slope_with_log_volume": 0.53, "hydrostatic_bulk_modulus_GPa": 164}, "structure": {"cell": {"a": 3.939, "c": 3.755}, "sites": [["Mn", "2e", 0, 0.5, 0.5], ["Co", "1a", 0, 0, 0], ["Zn", "1c", 0.5, 0.5, 0], ["N", "1b", 0, 0, 0.5]], "relaxed_in": "r²SCAN", "starting_structure": "a calculated one from the Alexandria database"}, "ground_state": {"method": "r²SCAN", "program": "dft", "energy_above_hull_meV_per_atom": 71, "magnetic_order": "ferromagnetic", "kind_of_order_is_decided_in_this_method": false}, "notes_on_the_results": {"notes": ["With 2% less and more volume (steps of 0.02 in ln V), and the shape and atoms relaxed, in the same magnetic order, the pressure changes by +3.41 and −3.15 GPa, which is a bulk modulus of 164 GPa. Each 1% of volume changes a by 0.33% and c by 0.34%.", "The integral of the spin density's size, which is 1.79 μB per atom, changes by −1.10% when squeezed and by +1.01% when stretched, so d ln m/d ln V is 0.53. The net moment changes by −0.057 and +0.042 μB per formula unit.", "The remaining notes are on the crystal's structure and ground state.", "The magnetic order is undecided, since the lowest states are too close to rank with confidence."]}, "run_times": {"this_property": ["r²SCAN relaxation in a fixed cell, 5 runs (5 atoms, 1,458 k-points, spin-polarised, 1 step): 9 to 16 s each on 16 vCPUs (Intel Xeon), summing to 58 s."]}}